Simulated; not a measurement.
{"formula": "Cr3Sb(PO4)4", "space_group": "Pm", "property": "band gap and magnetic moments under pressure", "method": {"name": "r²SCAN+U (U = 1 eV on Cr), from cells of slightly less and more volume with the shape and atoms relaxed, at 0 K", "program": "dft", "known_error": "In our tests of r²SCAN on nine mostly stiff crystals without moments, the gap's dE/d ln V was on average 1.0 eV from the measured one and its dE/dP 7 meV per GPa, though a soft crystal's error per GPa can be many times that, and those tests say nothing of a magnet's slopes."}, "notes": ["The slopes leave out spin–orbit coupling, which can change them.", "The remaining notes are on the crystal's structure and ground state.", "In our tests on oxides, the gap in r²SCAN with a U missed measured ones by 0.5 eV on average, and was about as often too wide as too narrow.", "r²SCAN+U can choose the wrong magnetic order, or give one to a crystal that really has none."], "caution": "Some of these results are doubtful; see the notes after them.", "structure": {"cell": {"a": 4.802, "b": 5.753, "c": 9.992, "beta": 90.65}, "sites": [["Cr", "1a", 0, 0, 0], ["Cr", "1a", 0.3673, 0, 0.4823], ["Cr", "1b", 0.508, 0.5, 0.0367], ["Sb", "1b", 0.8766, 0.5, 0.5391], ["P", "1a", 0.5616, 0, 0.1764], ["P", "1a", 0.7846, 0, 0.6743], ["P", "1b", 0.0702, 0.5, 0.8678], ["P", "1b", 0.3295, 0.5, 0.3355], ["O", "1a", 0.0783, 0, 0.6204], ["O", "1a", 0.2498, 0, 0.1517], ["O", "1a", 0.6214, 0, 0.326], ["O", "1a", 0.7806, 0, 0.8248], ["O", "1b", 0.1538, 0.5, 0.7245], ["O", "1b", 0.2647, 0.5, 0.1878], ["O", "1b", 0.6419, 0.5, 0.3604], ["O", "1b", 0.7575, 0.5, 0.8859], ["O", "2c", 0.2153, 0.2901, 0.9437], ["O", "2c", 0.1904, 0.2873, 0.4061], ["O", "2c", 0.609, 0.2021, 0.6062], ["O", "2c", 0.7133, 0.2059, 0.101]], "relaxed_in": "r²SCAN+U (U = 1 eV on Cr)", "starting_structure": "a calculated one from the Materials Project"}, "values": {"gap_slope_with_pressure_meV_per_GPa": -12.2, "gap_slope_with_log_volume_eV": 0.76, "least_direct_gap_slope_with_log_volume_eV": -0.21, "log_moment_slope_with_log_volume": 0.01, "hydrostatic_bulk_modulus_GPa": 62.1}, "ground_state": {"method": "r²SCAN+U", "program": "dft", "energy_above_hull_meV_per_atom": 91, "band_gap_eV": 1.51, "band_gap_with_spin_orbit_eV": 1.5, "magnetic_order": "ferromagnetic", "kind_of_order_is_decided_in_this_method": false}, "notes_on_the_results": {"notes": ["With 2% less and more volume (steps of 0.02 in ln V), and the shape and atoms relaxed, in the same magnetic order, the pressure changes by +1.36 and −1.12 GPa, which is a bulk modulus of 62.1 GPa. Each 1% of volume changes a by 0.26%, b by 0.17% and c by 0.58%, and the angles too.", "The r²SCAN+U gap changes by −16 meV when squeezed and by +14 meV when stretched, so dE/d ln V is 0.76 eV and dE/dP is −12.2 meV per GPa.", "The least direct gap changes by +2 meV when squeezed and by −6 meV when stretched, so its dE/d ln V is −0.21 eV and its dE/dP is 3.4 meV per GPa. The two sides differ, so that slope is rough.", "The integral of the spin density's size, which is 0.39 μB per atom, changes by −0.03% when squeezed and by +0.03% when stretched, so d ln m/d ln V is 0.01. The net moment doesn't change.", "A slope of under 1 eV in the volume is within the method's error, so even its sign is unsure.", "The remaining notes are on the crystal's structure and ground state.", "The magnetic order is undecided, since the lowest states are too close to rank with confidence.", "The gap depends on the order: in r²SCAN+U and on the same k-points, another state, with opposed spins and no net moment, has a gap that is 0.12 eV wider."]}, "run_times": {"this_property": ["r²SCAN+U relaxation in a fixed cell, 9 runs (24 atoms, 144 k-points, spin-polarised): from 53 s (2 steps) to 1.9 min (7 steps) on 16 vCPUs (AMD EPYC), summing to 14 min.", "r²SCAN+U single point with band energies, 3 runs (24 atoms, 144 k-points, spin-polarised): from 38 s (bands at 47 k-points) to 46 s (bands at 63 k-points) on 16 vCPUs (AMD EPYC), summing to 2.0 min.", "Together these used 4.2 vCPU-hours."]}}